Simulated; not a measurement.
{"formula": "Cu2MgSiS4", "space_group": "Pmn2_1", "property": "the gap's shift by zero-point motion and by warming, and its slope", "method": {"name": "the gap with temperature, starting from the crystal as relaxed in r²SCAN", "program": "VASP 6.6.1; our DFT code; the learned potential PET-OMAD; the learned potential PET-MAD", "settings": {"functional": "r2SCAN"}, "run_in": "r²SCAN", "by_quantity": ["band gap: r²SCAN's gap plus its shift to 300 K, by r²SCAN's harmonic phonons, and in part a learned potential's expansion of a structure that it relaxed and DFT didn't", "slope of the gap with temperature, zero-point shift of the gap: r²SCAN's harmonic phonons, and in part a learned potential's expansion of a structure that it relaxed and DFT didn't"], "in_general": "Second-order perturbation theory (Allen, Heine and Cardona, non-adiabatic) shifts the ground state's band edges by PBEsol's or r²SCAN's harmonic phonons, corrected for long polar waves. Thermal expansion comes from a learned potential, which relaxes the crystal itself, and its effect from the ground state's method. Anharmonicity, spin–orbit coupling and excitons are omitted. PBE's zero-point shifts mostly lie within 25% of measured ones (Miglio and others, 2020), and slopes are usually too gentle. A run that names no functional takes r²SCAN where the tool allows that for the crystal, and otherwise PBEsol. In our tests on 15 crystals, r²SCAN's zero-point shifts were 40% over measured ones at the median. PBEsol's shifts are ABINIT's or Quantum ESPRESSO 7.5's, with our own pseudopotentials. r²SCAN's are VASP's, from displaced supercells. Our scripts join the sums and work out α, the expansion, supercells' force constants and, outside ABINIT, the longest waves."}, "caution": "Some of these results are doubtful; see the notes after them.", "values": {"zero-point_shift_of_the_gap_with_r²SCAN's_phonons_in_meV": -154, "shift_of_the_gap_at_300_K_from_the_static_crystal's_with_r²SCAN's_phonons_in_meV": -240, "change_of_the_gap_with_temperature_near_300_K_with_r²SCAN's_phonons_in_meV/K": -0.51, "change_of_the_gap_with_temperature_near_300_K_at_a_fixed_lattice_with_r²SCAN's_phonons_in_meV/K": -0.362, "zero-point_shift_of_the_gap_at_a_fixed_lattice_with_r²SCAN's_phonons_in_meV": -115, "shift_of_the_gap_at_300_K_at_a_fixed_lattice_with_r²SCAN's_phonons_in_meV": -177, "band_gap_at_300_K_with_r²SCAN's_phonons_in_eV": 1.98, "Fröhlich_coupling_α_of_the_more_strongly_coupled_carrier_with_r²SCAN's_phonons": 0.8}, "structure": {"cell": {"a": 7.543, "b": 6.406, "c": 6.17}, "sites": [["Cu", "4b", 0.2479, 0.1766, 0], ["Mg", "2a", 0, 0.3439, 0.4897], ["Si", "2a", 0, 0.678, 0.9919], ["S", "2a", 0, 0.3587, 0.889], ["S", "2a", 0, 0.6953, 0.3389], ["S", "4b", 0.2284, 0.8379, 0.8691]], "relaxed_in": "r²SCAN", "starting_structure": "a measured one from the Crystallography Open Database"}, "notes_on_the_results": {"notes": ["The gap with temperature, by the non-adiabatic theory of Allen, Heine and Cardona in VASP, with r²SCAN's electrons and harmonic phonons in the ground state's own cell. Between the ground state's band edges this calculation has a gap of 2.23 eV.", "At a fixed lattice, zero-point motion moves the valence edge (at Γ) by +41 meV and the conduction edge (at Γ) by −74, and so the gap by −115. At 300 K these are +47, −131 and −177 meV.", "For comparison, the long-range field of polar phonons alone would bind a hole by 39 meV (α = 0.81, with ⟨√m⟩² = 1.3 electron masses), and an electron by 18 meV (α = 0.38, with ⟨√m⟩² = 0.28 electron masses). That is Fröhlich's αħω, with ε∞ = 6.0, ε₀ = 8.0 and a mean polar phonon of 47 meV. The Born charges and ε∞ are by perturbation theory in our DFT code, with r²SCAN.", "The phonons' mean energy is 30 meV. The atoms' root mean square displacements along one axis at 0 and 300 K are, in pm: Mg 6.1 and 11.1; Si 4.8 and 8.3; S 5.0 and 9.2; Cu 5.3 and 12.2.", "The thermal expansion is by the quasi-harmonic approximation to first order, in the learned potential PET-OMAD, on a structure that the potential relaxed and DFT didn't. Put on the ground state's own cell, it changes the volume by +0.69% at 0 K and +1.11% at 300 K, by which temperature it has changed a by +0.54%, b by +0.27% and c by +0.29%. In r²SCAN that moves the gap by −39 and −63 meV, with a slope of −0.148 meV/K near 300 K. A second learned potential, PET-MAD, gives its own expansion, likewise of a structure that it relaxed, by which the gap in r²SCAN moves by −36 and −58 meV, with a slope of −0.138 meV/K. Such potentials' expansions are typically 10 to 20% off measurement, and they often err on which axis expands more.", "In all, the gap lies −154 meV from the static crystal's at 0 K, and −240 meV at 300 K. Near 300 K it changes by −0.510 meV/K: −0.362 by vibrations and −0.148 by expansion. With r²SCAN's static gap of 2.22 eV, that leaves 1.98 eV at 300 K.", "The phonons were calculated in one supercell, of 64 atoms and with one wave vector for its electrons, and interpolated to a mesh of 10×12×12, with a correction for longer polar waves. Halving that mesh moves the shifts at 0 and 300 K by 9 and 1 meV, and the slope by 0.04 meV/K. The interpolation has the atoms' dipoles but not their quadrupoles, which overstates the piezoelectric coupling to sound, and can steepen the gap's fall by a few hundredths of a meV/K."], "on_the_method": {"caveats": ["A second learned potential, PET-MAD, gives its own expansion, likewise of a structure that it relaxed, by which the gap in r²SCAN moves by −36 and −58 meV, with a slope of −0.138 meV/K. Such potentials' expansions are typically 10 to 20% off measurement, and they often err on which axis expands more."]}}, "run_times": {"this_calculation": ["Our DFT code, r²SCAN single point, 8 runs (16 atoms): from 15 s (54 k-points) to 35 s (150 k-points) on 4 vCPUs (AMD EPYC), summing to 3.8 min.", "Our DFT code, r²SCAN DFPT permittivity and Born charges with their ground state (16 atoms, 54 k-points, further k-points of its own for the field's response): 2.8 min on 4 vCPUs (Intel Xeon 6975P-C).", "The learned potential PET-OMAD, relaxation, and quasi-harmonic phonons in supercells (16-atom unit cell): 2.8 min on 4 vCPUs (AMD EPYC).", "Our DFT code, r²SCAN single point with band energies, 7 runs (16 atoms, 36 k-points, bands at 47 k-points): 10 to 28 s each on 16 vCPUs, summing to 99 s.", "Our DFT code, r²SCAN single point with band energies, 4 runs (16 atoms, 36 k-points): from 16 s (bands at 4 k-points) to 19 s (bands at 7 k-points) on 4 vCPUs (AMD EPYC), summing to 68 s.", "The learned potential PET-MAD, relaxation, and quasi-harmonic phonons in supercells (16-atom unit cell): 3.7 min on 4 vCPUs (AMD EPYC)."]}}